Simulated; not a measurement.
{"formula": "LaMn2SiN", "space_group": "Cmcm", "property": "dielectric response", "method": {"name": "PBEsol+U (U = 3.9 eV on Mn) perturbation theory, at 0 K", "program": "dft", "known_error": "In our tests of PBEsol on magnetic insulators, nearly all with a U, the electronic permittivity was typically 17% above the measured one (17 crystals, whose mean errors ran from 5 to 40%), and the static one typically 15% off, mostly too high, and at worst by about 43% (19, many measured at room temperature)."}, "notes": ["The remaining notes are on the crystal's structure and ground state.", "r²SCAN can choose the wrong magnetic order, or give one to a crystal that really has none."], "caution": "The crystal's structure or ground state is in some doubt; see the notes after the results.", "values": {"static_permittivity": null, "electronic_permittivity": null, "ionic_permittivity": null, "refractive_index": null, "principal_refractive_indices": null, "birefringence": null, "reflectance_below_the_gap": null, "electronic_polarisability_Å3_per_formula_unit": null, "static_permittivity_tensor": null, "electronic_permittivity_tensor": null, "born_charges_e": null, "infrared_active_frequencies_cm-1": null, "permittivity_that_each_adds": null, "other_optical_frequencies_cm-1": null, "highest_polar_longitudinal_frequency_cm-1": null}, "structure": {"cell": {"a": 3.879, "b": 11.38, "c": 7.267}, "sites": [["La", "4c", 0, 0.4565, 0.25], ["Mn", "8f", 0, 0.1646, 0.0574], ["Si", "4c", 0, 0.731, 0.25], ["N", "4a", 0, 0, 0]], "relaxed_in": "r²SCAN", "starting_structure": "a calculated one, made by putting other elements into a structure from the Materials Project or the Crystallography Open Database and relaxing it with the learned potential PET-OMat"}, "ground_state": {"method": "r²SCAN", "program": "dft", "energy_above_hull_meV_per_atom": 0, "magnetic_order": "antiferromagnetic"}, "notes_on_the_results": {"notes": ["No permittivity is given. In r²SCAN the gap is under 0.3 eV, so the crystal was relaxed again in PBEsol+U, with a U of 3.9 eV on Mn. These results are for that crystal, and the structure that is given is the one from which it began. The new cell is 5.5% larger, and its gap on the k-mesh is 0.02 eV. In PBEsol+U the crystal has no gap, so it screens a steady field completely.", "The remaining notes are on the crystal's structure and ground state.", "Calculated moments can open a gap as narrow as this crystal's in one that is really a metal, as r²SCAN's do in TaSe₂, though a real gap may also be wider."]}, "run_times": {"this_property": ["r²SCAN+U single point, 4 runs (10 atoms, spin-polarised): from 9 s to 17 s (both of those: 45 k-points, light settings) on 4 vCPUs (Intel Xeon), summing to 57 s.", "r²SCAN+U single point (10 atoms, 540 k-points, spin-polarised): 45 s on 16 vCPUs (Intel Xeon).", "r²SCAN+U search for the lowest filling of the orbitals, 2 runs (10 atoms, 24 k-points, spin-polarised, light settings): 21 to 56 s each on 4 vCPUs (Intel Xeon).", "r²SCAN+U relaxation (10 atoms, 240 k-points, spin-polarised, 6 steps): 78 s on 16 vCPUs (Intel Xeon).", "PBEsol+U single point, 5 runs (10 atoms, spin-polarised): from 9 s (45 k-points, light settings) to 71 s (540 k-points) on 4 vCPUs (Intel Xeon), summing to 2.1 min.", "PBEsol+U search for the lowest filling of the orbitals, 2 runs (10 atoms, 24 k-points, spin-polarised, light settings): 13 to 19 s each on 4 vCPUs (Intel Xeon).", "PBEsol+U relaxation (10 atoms, 120 k-points, spin-polarised, 6 steps): 37 s on 4 vCPUs (Intel Xeon).", "PBEsol+U relaxation (10 atoms, 240 k-points, spin-polarised, 3 steps): 19 s on 16 vCPUs (Intel Xeon).", "PBEsol+U single point with band energies, 4 runs (10 atoms, 540 k-points, spin-polarised): from 14 s (bands at 25 k-points) to 1.8 min (bands at 750 k-points) on 16 vCPUs, summing to 3.2 min.", "Together these used 1.9 vCPU-hours."]}}